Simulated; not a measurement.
{"formula": "CsMnP", "space_group": "P4/nmm", "property": "magnetocrystalline anisotropy and orbital moments", "method": {"name": "r²SCAN with spin–orbit coupling, in the projected form, by second variation, without the spins' canting", "program": "dft", "known_error": "On insulators with first-row d³ or high-spin d⁵ ions in our tests, it missed the measured anisotropy by up to 0.35 meV per magnetic atom. On eight of those in the DFT code, second variation missed by up to 0.13 meV, which was half of that crystal's measured value, and gave the wrong sign for one with a tiny anisotropy. r²SCAN has no unique form for spins that can tilt. On 60 random magnets with small cells, in the DFT code but with older PAW data and coarser k-meshes, the spin–orbit part in its multicollinear form, which we trust less, differed from the projected form's by a median of 21%, and had the other sign for 6."}, "notes": ["In the calculated order, spins are opposed in all of the Mn–Mn pairs at 2.99 Å and in none at 4.22 Å. The real crystal's pattern can be another.", "The anisotropy is for 0 K, and includes the dipolar energy. We haven't tested the orbital moments against measurements.", "The remaining notes are on the crystal's structure and ground state.", "Without a U, the gap in r²SCAN+rVV10 of a compound with moments on an open d shell can be several times too narrow.", "r²SCAN+rVV10 can choose the wrong magnetic order, or give one to a crystal that really has none."], "caution": "Some of these results are doubtful; see the notes after them.", "values": {"anisotropy_constant_MJ_per_m3": 0.35, "anisotropy_energy_meV_per_magnetic_atom": 0.17, "easy_axis": "c", "direction_is_clear_of_the_known_error": false, "orbital_moments_μB": {"spins along c": {"Mn": 0.007}, "spins along a": {"Mn": 0.006}}}, "structure": {"origin_choice": 2, "cell": {"a": 4.222, "c": 8.854}, "sites": [["Cs", "2c", 0.25, 0.25, 0.3483], ["Mn", "2a", 0.75, 0.25, 0], ["P", "2c", 0.25, 0.25, 0.8519]], "relaxed_in": "r²SCAN+rVV10", "starting_structure": "a measured one from the Crystallography Open Database"}, "measured": ["The measured direction of the moments is along c, at 5 K, by neutron diffraction, on a powder (Schucht et al., Zeitschrift für anorganische und allgemeine Chemie, 1999).", "A measured direction is that of the real order, which may not be the calculated one, and can change with temperature."], "ground_state": {"method": "r²SCAN+rVV10", "program": "dft", "energy_above_hull_meV_per_atom": 0, "magnetic_order": "antiferromagnetic"}, "notes_on_the_results": {"notes": ["Spin–orbit coupling is added to the collinear state by second variation. In r²SCAN the spin moments within atomic spheres are Mn ±3.89 μB. Without spin–orbit coupling, and on a rough k-mesh, the gap is about 0.9 eV.", "The easy axis comes out as c. Spins at right angles to it, along a, cost 0.174 meV per magnetic atom more, so K = 0.354 MJ/m³, to within about 0.001 from the k-points and their smearing. In our tests on insulators semilocal functionals have missed by as much as this K, so which direction is easiest is in some doubt.", "In meV per magnetic atom, the energy along a less that along c is made of +0.108 from spin–orbit coupling in second variation and +0.066 from the dipolar fields between the atoms (without a sample's shape). Half the change in each element's spin–orbit energy is Cs +0.026, Mn +0.070, P +0.010. That splits what two elements cause together equally between them, and would add up to the first part if second order were exact.", "Orbital moments are means over a site's atoms, projected on orthogonalised (Löwdin) atomic orbitals, in second variation, and positive where parallel to the atom's spin.", "The dipolar part is summed over the spin density of the run without spin–orbit coupling. It leaves out each atom's field on itself, taking an atom to be all the points that lie nearest to it. With touching spheres as the atoms, it would be +0.071 meV per magnetic atom, in place of +0.066.", "In its projected form, r²SCAN sees the spin density only along the direction that is being tested, so a tilt of the spins away from that direction has no exchange field. Symmetry lets the spins cant when they lie along some of these directions. The projected form leaves out the energy of that canting, which can exceed the whole anisotropy, and reverse its sign. Second variation in the multicollinear form, which includes canting but can also give an ion a false anisotropy, above all one of spin ½, would make the whole energy along a less that along c +0.178 meV per magnetic atom, in place of +0.174.", "The finest k-mesh has 392 points, with a smearing of 0.05 eV. The directions are compared by their free energies at that smearing. The PAW data and the cutoff, of 528 eV, are the defaults of the DFT code."]}, "run_times": {"this_property": ["r²SCAN single point (24 atoms, 49 k-points, spin-polarised): 23 s on 8 vCPUs (Intel Xeon).", "NumPy and SciPy, dipolar sum over the spin density: 17 s on 8 vCPUs (Intel Xeon).", "r²SCAN single point with force-theorem magnetic anisotropy, continued from the converged state, 3 runs (24 atoms, 49 k-points, spin-polarised): from 2.3 min to 10 min (392-point k-mesh for the non-self-consistent bands) on 8 vCPUs (Intel Xeon), summing to 21 min.", "Together these used 2.9 vCPU-hours."]}}